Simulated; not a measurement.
{"property": "formation energy and charge levels of a defect in a 2D semiconductor or insulator", "host": "monolayer WS₂ (2H)", "formula": "WS2", "defect": "As on a site of S beside a vacancy on a site of S across the layer", "symbol": "As_S–v_S(across)", "series": ["Atoms on a site of S, beside a vacancy on a site of S across the layer, in monolayer WS₂, with what is put in changing", "Monolayers with As on the site of an anion beside a vacancy on the site of an anion across the layer, with the host changing"], "method": "Plane-wave PAW DFT in our DFT code, on a free-standing monolayer that repeats only in its plane, with no symmetry and no vibrations. r²SCAN+rVV10 made 67 rough relaxations in a cell of 48 sites at one k-point, from different sites, remade bonds, random moves and net spins, and from the lowest neutral shapes among 120 relaxations in a learned potential. The search had no starts from the learned potential PET-MAD. In 3,051 other cases its starts gave a neutral form over 0.1 eV (4% of a typical gap) below the other first starts' in 1.0%, and such a form of another defect in 2.4%. That test covered only neutral states. r²SCAN+rVV10 relaxed the lowest few at each charge in the main cell of 108 sites at Γ, and HSE06, which has no dispersion here, relaxed the lowest few of those, and each charge's shape at the next. r²SCAN+rVV10 also tried HSE06's lowest. rev-vdW-DF2 relaxed only r²SCAN+rVV10's lowest, or failing that HSE06's. Each of these three functionals has its own lattice, which is held. Forces were brought under 0.025 eV/Å. The charges from −2 to +2 were tried. The screened hybrid is a single point on HSE06's structure. It is r²SCAN with a share of exact exchange that follows the sheet's calculated screening, from 7% at short range to 100% at long range. Spin–orbit coupling is only in the values that name it, which are single points with any moment along the normal. Each listed charge's lowest state in the main cell was tested by our DFT code's search for lower electronic states. A charged cell is corrected to a lone defect by our own form of the dielectric-slab correction (after Komsa and others, Phys. Rev. X 4, 031044), with r²SCAN+rVV10's static polarisabilities and the far atoms' potentials.", "lab_check_and_known_error": "This kind missed its lab check for levels, sites and ionisation energies, and passed it for the type of doping. The levels were measured by tunnelling in Mo and W dichalcogenides on substrates, while these sheets are free, and are themselves uncertain by 0.1 to 0.35 eV. With spin–orbit shifts added, HSE06's one-electron levels missed 21 measured depths by 0.30 eV on average (14% of the gap, against a mark of 10%), mostly by being shallower, and ordered 87% of clearly different pairs rightly. Its charge transition levels missed 12 by 0.29 eV (15%), the screened hybrid's by 0.27 (14%), and both ordered only 55% rightly. HSE06 had the measured type of doping in 24 of 26 cases, and the site, shape or spin in 10 of 14, some of them measured on thicker crystals, and two hosts' ionisation energies missed by 3% on average. Before doubtful measurements were set aside those were 25 of 29, 10 of 15 and, for three hosts, 6%. No formation energy was checked against a measurement. In r²SCAN+rVV10, and mostly in Mo and W dichalcogenides, a cell about twice as large moved formation energies and levels by 0.02 eV on average (under 1% of the mean energy or gap), though a shallow carrier's can move by 0.2. In that functional VASP repeated 49 formation energies to 0.02 eV on average (0.7% of their mean size), and 99 levels to under 0.01 eV (0.3% of the gap). In 59 cases from across this kind, a search with three times the starts found an HSE06 state that was over 0.1 eV lower (4% of a typical gap) at 10 of 195 charges, by up to 0.85 eV, though at none in a Mo or W dichalcogenide.", "definitions": "A defect counts as named while its guests stay near their sites and no other atom leaves its own by most of a bond. Other defects of the same atoms, such as swaps, weren't searched in full. Charge transition levels are thermodynamic, between the lowest shapes and spins found at each charge, and include the weakly screened energy of charging a sheet in vacuum. Of the band gaps, only the screened hybrid's and G₀W₀'s have that energy too, so a level just beyond another method's edge (a negative depth) can be inside a free sheet's gap. The screened hybrid's depths can be a few tenths of an eV too large, as its gap is mostly wider than G₀W₀'s and lacks spin–orbit coupling. A substrate or a dielectric would narrow the gap, and make donors and acceptors shallower. A carrier spreads over the cell if its mean weight on the outer half of the atoms is over 60% of that on all. A charge that is only such a carrier isn't counted, and a method that doesn't hold a charge has no value for its levels. A defect that is positive at mid-gap acts as a donor, and one that is negative as an acceptor, while a neutral one may still be a deep trap. There two charges are given where a level lies within 0.1 eV, and a neutral defect's spread carrier counts as given up. The screening length is 2π times the in-plane polarisability. One-electron levels are Kohn–Sham eigenvalues above that method's valence band, aligned by the far atoms with no charge correction. They're among the ten bands on either side of the last filled one, less those that spread over the cell. Without spin or spin–orbit coupling each holds two electrons. HSE06's solid reservoirs have r²SCAN+rVV10's cells, which are scaled to its own minimum unless they hold layers, chains or molecules. In a limit that is rich in one of the host's elements, the monolayer sets the other's, and no further compound is considered. A method in which the monolayer is unstable against its elements has no such limits. Heights count from the bent sheet, and nearest atoms are in Å from the defect's middle, with z along the normal. Moments are Hirshfeld's. A small v is a vacancy.", "notes": ["As_S–v_S(across)(+1) has another spin within 0.05 eV in HSE06, so its spin is undecided.", "At the charge +2, HSE06 didn't hold a further hole at the defect.", "In r²SCAN+rVV10 the level to the charge -2 lies well inside the conduction band, and isn't listed.", "In the screened hybrid the charge +1 is stable over less than 0.15 eV, which is within the method's error."], "host_values": {"lattice_constants_Å": {"HSE06": [3.159], "r²SCAN+rVV10": [3.17], "rev-vdW-DF2": [3.173]}, "bonds_in_HSE06_Å": {"W–S": [2.4]}, "band_gap_eV": {"HSE06": 2.36, "screened hybrid": 2.93, "r²SCAN+rVV10": 1.97, "rev-vdW-DF2": 1.86, "r²SCAN+rVV10 with spin–orbit coupling": 1.71, "G₀W₀ from r²SCAN, on HSE06's structure": 2.7}, "valence_band_from_the_vacuum_eV": {"HSE06": -6.11, "screened hybrid": -6.43, "r²SCAN+rVV10": -5.95, "rev-vdW-DF2": -5.93, "r²SCAN+rVV10 with spin–orbit coupling": -5.72}, "static_screening_length_in_r²SCAN+rVV10_Å": 37.7, "formation_energy_eV_per_formula_unit": {"HSE06": -2.74, "r²SCAN+rVV10": -2.55, "rev-vdW-DF2": -2.49}}, "formation_energy_when_neutral_eV": {"from solid As (R-3m) and α-S": {"HSE06": 5.56, "r²SCAN+rVV10": 5.62, "rev-vdW-DF2": 5.48}, "on the two limits": "They are lower bounds, since a guest's own compounds with the host's elements may form first, which can raise them by several eV.", "W-rich, with As from solid As (R-3m)": {"HSE06": 2.81, "r²SCAN+rVV10": 3.07, "rev-vdW-DF2": 2.99}, "S-rich, with As from solid As (R-3m)": {"HSE06": 5.56, "r²SCAN+rVV10": 5.62, "rev-vdW-DF2": 5.48}}, "energy_to_part_it_into_its_two_neutral_defects_eV": {"HSE06": -0.09, "r²SCAN+rVV10": -0.16, "rev-vdW-DF2": -0.26}, "charge_with_the_Fermi_level_at_mid_gap": {"HSE06": "-1", "screened hybrid": "-1", "r²SCAN+rVV10": "-1", "rev-vdW-DF2": "-1"}, "charges_stable_within_the_gap": {"HSE06": [0, -1], "screened hybrid": [1, 0, -1]}, "charge_transition_levels": [{"transition": "(+1/0)", "caution": "Some of these results are doubtful; see the notes after them.", "from_the_vacuum_eV": {"HSE06": -6.42, "screened hybrid": -6.36, "r²SCAN+rVV10": -6.23, "rev-vdW-DF2": -6.11}, "above_the_valence_band_eV": {"HSE06": -0.3, "screened hybrid": 0.07, "r²SCAN+rVV10": -0.27, "rev-vdW-DF2": -0.18}, "below_the_conduction_band_eV": {"HSE06": 2.66, "screened hybrid": 2.86, "r²SCAN+rVV10": 2.25, "rev-vdW-DF2": 2.05}, "notes_on_the_results": {"caution": ["The defect overlaps its images, so this value depends on the cell's size. In r²SCAN+rVV10 it moves by -0.17 eV from Γ to the zone's boundary."]}}, {"transition": "(0/-1)", "from_the_vacuum_eV": {"HSE06": -5.36, "screened hybrid": -5.39, "r²SCAN+rVV10": -5.37, "rev-vdW-DF2": -5.47, "r²SCAN+rVV10 with spin–orbit coupling": -5.36}, "above_the_valence_band_eV": {"HSE06": 0.75, "screened hybrid": 1.04, "r²SCAN+rVV10": 0.58, "rev-vdW-DF2": 0.46, "r²SCAN+rVV10 with spin–orbit coupling": 0.36}, "below_the_conduction_band_eV": {"HSE06": 1.61, "screened hybrid": 1.88, "r²SCAN+rVV10": 1.39, "rev-vdW-DF2": 1.4, "r²SCAN+rVV10 with spin–orbit coupling": 1.35}}], "agreement_of_the_methods": "HSE06, r²SCAN+rVV10 and rev-vdW-DF2 agree on the sign of the formation energy from the elements, and span 0.14 eV, or 2% of the largest. HSE06, screened hybrid, r²SCAN+rVV10 and rev-vdW-DF2 agree on its charge at mid-gap. From the vacuum, the 4 functionals' (+1/0) levels span 0.31 eV, or 13% of HSE06's gap. From the vacuum, the 4 functionals' (0/-1) levels span 0.11 eV, or 5% of HSE06's gap.", "states": [{"charge": 1, "method": "HSE06", "net_spin_μB": 2, "structure": "One As lies 0.43 Å outwards from a site of S, with 3 W at 2.58 Å. A site of S is empty, and around it W–W is 2.93 Å, against 3.16 Å in the perfect sheet. The two sites are 3.12 Å apart, one above the other.", "largest_moments_μB": ["As 0.32", "W 0.12", "W 0.12", "W 0.12", "W 0.07", "W 0.07", "W 0.07"], "Bader_charges_e": ["As -0.16"], "one_electron_levels_in_the_gap_eV": {"HSE06": ["1.98 (×2): up, empty, 67% on W, 31% on S", "0.35 (×2): down, empty, 55% on W, 30% on S, 14% on As", "2.05 (×2): down, empty, 66% on W, 32% on S"]}, "charge_correction_eV": 0.74, "nearest_atoms": ["As 0.00 0.00 2.04", "W 0.00 -1.69 0.09", "W 1.46 0.85 0.09", "W -1.47 0.85 0.09", "S -1.53 2.65 -1.50", "S 1.53 -2.65 -1.50", "S 3.06 0.00 -1.50", "S -3.06 0.00 -1.50", "S -1.53 -2.65 -1.50", "S 1.53 2.65 -1.50", "S -1.59 2.71 1.60", "S 3.14 0.02 1.60", "S 1.59 2.71 1.60", "S -3.14 0.02 1.60", "S -1.55 -2.73 1.60", "S 1.55 -2.73 1.60"], "next_states_found": [{"higher_by_eV": {"HSE06": 0.04}, "net_spin_μB": 0, "structure": "One As lies 0.40 Å outwards from a site of S, with 3 W at 2.56 Å. A site of S is empty, and around it W–W is 2.90 (×2) and 3.06 Å, against 3.16 Å in the perfect sheet. The two sites are 3.12 Å apart, one above the other."}]}, {"charge": 0, "method": "HSE06", "net_spin_μB": 1, "structure": "One As lies 0.16 Å outwards from a site of S, with 3 W at 2.47 Å. A site of S is empty, and around it W–W is 3.19 Å, against 3.16 Å in the perfect sheet. The two sites are 3.12 Å apart, one above the other.", "largest_moments_μB": ["As 0.28", "W 0.21", "W 0.21", "W 0.21"], "Bader_charges_e": ["As -0.37"], "one_electron_levels_in_the_gap_eV": {"HSE06": ["1.78 (×2): up, empty, 69% on W, 31% on S", "0.79: down, empty, 54% on W, 26% on As, 20% on S", "2.00 (×2): down, empty, 68% on W, 30% on S"], "r²SCAN+rVV10 with spin–orbit coupling": ["0.16: empty", "1.08: empty", "1.24 (×2): empty", "1.41: empty"]}, "nearest_atoms": ["As 0.00 0.00 1.79", "W 0.00 -1.84 0.14", "W -1.59 0.92 0.14", "W 1.60 0.92 0.14", "S -1.54 2.68 -1.48", "S 1.54 2.68 -1.48", "S -3.09 0.00 -1.48", "S -1.55 -2.67 -1.48", "S 1.55 -2.67 -1.48", "S 3.09 0.00 -1.48", "S -1.62 2.75 1.64", "S 1.62 2.75 1.64", "S -3.19 0.03 1.64", "S 1.57 -2.78 1.64", "S 3.19 0.03 1.64", "S -1.57 -2.78 1.64"], "next_states_found": [{"higher_by_eV": {"HSE06": 0.09}, "net_spin_μB": 1, "structure": "One As lies 0.39 Å outwards from a site of S, with 3 W at 2.54, 2.56 and 2.58 Å. A site of S is empty, and around it W–W is 2.92, 2.98 and 3.04 Å, against 3.16 Å in the perfect sheet. The two sites are 3.12 Å apart, one above the other."}]}, {"charge": -1, "method": "HSE06", "net_spin_μB": 0, "structure": "One As lies 0.32 Å outwards from a site of S, with 3 W at 2.52 Å. A site of S is empty, and around it W–W is 3.03 Å, against 3.16 Å in the perfect sheet. The two sites are 3.12 Å apart, one above the other.", "Bader_charges_e": ["As -0.36"], "one_electron_levels_in_the_gap_eV": {"HSE06": ["0.06: filled, 62% on W, 36% on S", "2.28 (×2): empty, 68% on W, 31% on S"], "r²SCAN+rVV10 with spin–orbit coupling": ["1.52 (×2): empty", "1.71 (×2): empty"]}, "charge_correction_eV": 0.8, "nearest_atoms": ["As 0.00 0.00 1.95", "W 0.00 -1.75 0.13", "W -1.51 0.87 0.13", "W 1.51 0.87 0.13", "S -1.52 2.66 -1.49", "S 1.54 -2.65 -1.49", "S 3.06 -0.01 -1.49", "S 1.52 2.66 -1.49", "S -3.06 -0.01 -1.49", "S -1.54 -2.65 -1.49", "S -1.60 2.72 1.63", "S 1.56 -2.74 1.63", "S 3.15 0.02 1.63", "S 1.60 2.72 1.63", "S -3.15 0.02 1.63", "S -1.56 -2.74 1.63"]}], "run_times": ["r²SCAN+rVV10 single point in our DFT code (48 atoms): 13 s on 4 vCPUs (AMD EPYC).", "r²SCAN+rVV10 rough relaxations of the search, up to eight in turn, in our DFT code, 16 runs (47 atoms): 57 to 1,591 s each on 4 vCPUs (AMD EPYC 9755).", "relaxations with a learned potential, and not DFT (47 atoms): 2 s on one shared H100.", "r²SCAN+rVV10 single point in our DFT code, 5 runs (107 to 108 atoms): 21 to 110 s each on 16 vCPUs (AMD EPYC, AMD EPYC 9755, Intel Xeon 6975P-C).", "r²SCAN+rVV10 relaxation in our DFT code, 9 runs (107 atoms): 63 to 375 s each on 16 vCPUs (AMD EPYC 9755, Intel Xeon 6975P-C).", "HSE06 single point in our DFT code (108 atoms): 15 s on one H200.", "HSE06 relaxation in our DFT code, 7 runs (107 atoms): 13 to 37 s each on one H100.", "HSE06 search for a lower electronic state in our DFT code, 4 runs (107 atoms): 31 to 93 s each on one H100.", "r²SCAN+rVV10 search for a lower electronic state in our DFT code, 4 runs (107 atoms): 259 to 709 s each on 16 vCPUs (AMD EPYC 9755).", "screened hybrid single point in our DFT code (108 atoms): 20 s on one H200.", "screened hybrid single point with a search for a lower electronic state in our DFT code, 3 runs (107 atoms): 37 to 77 s each on one H100.", "rev-vdW-DF2 single point in our DFT code (108 atoms): 19 s on 16 vCPUs (AMD EPYC).", "rev-vdW-DF2 relaxation with a search for a lower electronic state in our DFT code, 3 runs (107 atoms): 87 to 237 s each on 16 vCPUs (AMD EPYC 9755).", "r²SCAN+rVV10 spin–orbit single point in our DFT code (108 atoms): 9 s on one H200.", "r²SCAN+rVV10 spin–orbit single point with a search for a lower electronic state in our DFT code, 3 runs (107 atoms): 17 to 50 s each on one H100."]}